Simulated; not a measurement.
{"formula": "BaAg2InGe", "space_group": "Imm2", "property": "relaxed structure and formation energy", "method": {"name": "r²SCAN", "program": "dft", "known_error": "On alloys and other crystals with few anions or none in our tests, it missed measured formation enthalpies by 0.05 eV per atom and volumes by 1.5% on average. Its competing phases and elements may have used any of our builds. Put on one zero, their energies agreed within 0.13 meV per atom in nine of ten, but about one magnetic run in fifty ended in another state."}, "notes": ["A learned potential took the relaxation's first steps, and DFT finished it. No distortion of lower symmetry was looked for, except any that an order of spins or orbitals brings, so the crystal may be unstable against one.", "The hull is built from a list of measured and predicted phases of these elements, in the same method. Most of those were relaxed by a learned potential and then loosely by DFT, which in a few left the potential's cell as it was.", "In our tests the cohesive energies of 22 transition metals missed by 0.4 eV per atom on average, and a compound carries its elements' errors in proportion.", "The states at the Fermi level are averaged over about 0.1 eV.", "A label such as Ag1 counts that element's sites, in the structure's order.", "The formation energy is relative to bcc Ba, fcc Ag, tetragonal In and diamond Ge.", "Our list of phases has no other structure of this formula, so none was compared."], "values": {"formation_energy_eV_per_atom": -0.381, "energy_above_hull_meV_per_atom": 24, "cohesive_energy_eV_per_atom": 3.19, "band_gap_eV": 0.0, "states_at_fermi_level_per_eV_per_atom": 0.42, "unenhanced_sommerfeld_coefficient_mJ_per_K2_per_mol_of_atoms": 0.99, "density_g_per_cm3": 7.21, "volume_Å3_per_atom": 24.91, "magnetic_order": "none", "dimensions_of_bonding": 3, "is_polar": true, "nearest_neighbours_Å": {"Ag–Ge": 2.67, "In–Ge": 2.79, "Ba–Ge": 3.5}, "neighbours": {"Ba": "4 Ge at 3.50 Å, 8 Ag (2 at 3.51, 4 at 3.52 and 2 at 3.98 Å) and 4 In (2 at 3.71 and 2 at 3.78 Å)", "Ag1": "1 Ge at 2.67 Å, 2 In at 2.83 Å, 2 Ag at 2.92 Å and 4 Ba at 3.52 Å", "Ag2": "2 Ge at 2.72 Å, 2 Ag at 2.92 Å, 4 In at 3.26 Å and 4 Ba (2 at 3.51 and 2 at 3.98 Å)", "In": "2 Ge at 2.79 Å, 6 Ag (2 at 2.83 and 4 at 3.26 Å) and 4 Ba (2 at 3.71 and 2 at 3.78 Å)", "Ge": "3 Ag (1 at 2.67 and 2 at 2.72 Å), 2 In at 2.79 Å and 4 Ba at 3.50 Å"}, "lowest_mixture_of_other_formulas": [{"formula": "Ba2AgGe3", "space_group": "Fddd", "share_of_atoms": 0.4, "formation_energy_eV_per_atom": -0.621, "structure_is_by_analogy": true}, {"formula": "BaAgIn3", "space_group": "I4mm", "share_of_atoms": 0.333, "formation_energy_eV_per_atom": -0.47, "structure_is_from": "OQMD"}, {"formula": "Ag", "share_of_atoms": 0.267}], "energy_above_that_mixture_meV_per_atom": 24}, "structure": {"cell": {"a": 4.501, "b": 4.681, "c": 11.822}, "sites": [["Ba", "2a", 0, 0, 0], ["Ag", "2a", 0, 0, 0.3852], ["Ag", "2b", 0, 0.5, 0.7274], ["In", "2b", 0, 0.5, 0.2508], ["Ge", "2a", 0, 0, 0.6108]], "relaxed_in": "r²SCAN", "before_relaxation": {"source": "a calculated one from the Alexandria database", "space_group": "Imm2", "cell": {"a": 4.56, "b": 4.702, "c": 11.902}, "sites": [["Ba", "2a", 0, 0, 0], ["Ag", "2a", 0, 0, 0.3849], ["Ag", "2b", 0, 0.5, 0.7292], ["In", "2b", 0, 0.5, 0.2491], ["Ge", "2a", 0, 0, 0.6096]]}}, "notes_on_the_results": {"notes": ["No lower state came from starting with parallel spins."]}, "run_times": {"relaxation_and_ground_state": ["The learned potential PET-MAD, first guess at the structure, which DFT may not use (5 atoms): 16 s on 4 vCPUs (AMD EPYC).", "r²SCAN single point, 5 runs (5 atoms): from 11 s (243 k-points, light settings) to 33 s (864 k-points) on 4 vCPUs (AMD EPYC), summing to 99 s.", "r²SCAN relaxation (5 atoms, 320 k-points, 6 steps): 26 s on 4 vCPUs (AMD EPYC).", "r²SCAN single point with band energies (5 atoms, 432 k-points, bands at 258 k-points): 47 s on 4 vCPUs (AMD EPYC).", "Together these used 13 vCPU-minutes."]}}